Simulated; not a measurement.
{"material": "amorphous SiO₂/largely crystalline HfO₂ with an oxide layer of 75% Dy and 25% Gd", "family": "dipole layers between amorphous silica and largely crystalline hafnia", "design": {"dopant": "Gd", "codopant": "Dy", "share": 75}, "added_cations_1e14_per_cm2": {"Dy": 5.44, "Gd": 1.81}, "method": "Learned potentials made this structure. NEP89 quenched the two films, and PET-MAD relaxed them, and then, with every mass set to 25 u, melted the middle of the stack at 5000 K, held it at 3200 K for 4.5 ps, cooled it to 1400 K in 9 ps and then to 100 K, and relaxed it. r²SCAN in VASP at 420 eV (PAW, Γ point, dipole correction) then relaxed it for up to 12 steps, towards 0.12 eV/Å. Atoms tagged 0 stayed where the potentials put them, and those tagged 2 moved as one body. A threshold shift is the vacuum step of a blank, which is the same stack with a layer of HfO₂, less this stack's. The learned potential is poor for open 4f shells, so it melted Y in place of Dy, and only the DFT relaxation tells the two apart. There Dy is trivalent, with its 4f electrons held in the core, so their levels are left out of the gap. The learned potential is poor for open 4f shells, so it melted Y in place of Gd, and only the DFT relaxation tells the two apart. There Gd is trivalent, with its 4f electrons held in the core, so their levels are left out of the gap. Our DFT code has no PAW file of Eu, Gd or Yb with 4f in the core, so VASP calculated these cells. The undoped ones are our DFT code's.", "check_against_measurements": "This method missed its check: for six elements, differences between mean shifts were 0.32 V off, where 0.25 was allowed and predicting no change gives 0.44. That supports a large change's direction, and not its size. The other quantities are unchecked. Measured with Dy alone, in other stacks: about −0.25 V from a 1 nm cap, of which an unknown share reached the interface (Van Elshocht et al., Journal of Vacuum Science and Technology B 27, 209, 2009). Measured with Gd alone, in other stacks: about −0.35 V from a cap of unknown dose, though +0.11 V without the gate's silicon overlayer (Caraveo-Frescas et al., Applied Physics Letters, 2012).", "limits": "There is no silicon channel, gate metal or fixed charge, and the layer was put at the interface by hand. The potentials have no explicit long-range electrostatics. PET-MAD's energies favour large dipoles more than r²SCAN's do, so it probably exaggerates differences between layers. The slab's free faces can set its gap. The melt's height is fixed by an assumed volume for each oxide, which the added thickness mostly repeats.", "note": "This is one small glass. Its step scatters from glass to glass by 0.6 to 1.2 V, depending on the layer, so only the mean of many is a prediction. A state's shares are of its weight inside VASP's PAW spheres, and another division would give other shares.", "caution": "Some of these results are doubtful; see the notes after them.", "zero_of_the_shifts": "The blank only adds HfO₂ to HfO₂, which should shift nothing, yet its vacuum step lies 0.26 ± 0.05 V from that of the stack with no layer, for an unknown cause. So the zero of these shifts is unsure by about that much, and those from the blank were mostly more negative than the measured ones.", "threshold_shift_of_all_cells_V": {"mean": -0.451, "standard_error": 0.075, "cells": 128, "mean_from_the_stack_with_no_layer": -0.186}, "r2SCAN": {"vacuum_step_hafnia_less_silica_eV": 1.661, "slab_gap_eV": 2.117, "highest_filled_state_shares": {"O": 0.94, "Si": 0.0, "Hf": 0.06, "Dy": 0.0, "Gd": 0.0}, "lowest_empty_state_shares": {"O": 0.59, "Si": 0.41, "Hf": 0.0, "Dy": 0.0, "Gd": 0.0}, "threshold_shift_V": -2.832, "largest_force_left_eV_per_angstrom": 0.235, "dopants": {"Dy": {"effective_coordination_number": 5.02, "oxygen_bond_angstrom": 2.272, "share_of_its_oxygens_on_Si": 0.3, "share_of_its_oxygens_on_Hf": 0.65}, "Gd": {"effective_coordination_number": 5.58, "oxygen_bond_angstrom": 2.313, "share_of_its_oxygens_on_Si": 0.5, "share_of_its_oxygens_on_Hf": 0.58}}, "Si_O_Si_bridges": 43, "oxygens_on_one_Si": 9, "O_O_bonds": 0}, "structure_from_the_learned_potentials": {"cell_angstrom": [10.5, 10.5, 29.0], "elements": "O O O O O Si Si O O O O O O O Si O O Si O O O Si Si Si Si O O Si O O O Si O Si O O O O O O O Si O O O Si O Si O O Si Si O O Si O Si O O Si Si O O O Si O Si O O Si O Si Hf Hf Hf Hf Hf O O O O Hf O O Hf O Hf Hf Hf O O O O Hf O Hf O O O O O O O O O O O O O O O Hf Hf O Hf O Hf O O O Hf O Hf O O O O Hf O Hf O Hf Hf Hf O O O O O O O O O Hf O Dy O Dy O Dy O Gd O Gd O O O Dy O Dy Dy O O O", "tags": "11101111001111100001111010001011000001101101100001000001001011000110000121212121212221212211122211122221221121121221221211112211111121221221221111111111111111111111", "positions_angstrom": [[3.384, 8.552, 12.898], [2.231, 7.964, 10.503], [2.242, 4.687, 9.985], [6.349, 4.383, 5.718], [7.059, 8.86, 9.344], [2.508, 7.566, 12.056], [2.655, 4.666, 11.582], [5.952, 6.144, 12.397], [3.03, 7.819, 6.07], [0.044, 4.913, 8.449], [10.181, 0.262, 10.004], [10.147, 5.753, 14.278], [8.299, 9.788, 11.459], [7.558, 4.531, 11.415], [3.92, 1.925, 11.642], [4.617, 9.996, 6.239], [5.6, 1.878, 5.724], [1.66, 4.864, 8.505], [2.139, 3.711, 7.473], [3.329, 6.142, 11.894], [8.013, 7.177, 11.337], [7.878, 3.071, 10.712], [2.389, 8.294, 9.025], [7.954, 4.515, 5.982], [6.86, 6.065, 11.068], [3.749, 8.804, 8.419], [10.024, 2.492, 7.404], [2.183, 3.877, 5.852], [6.579, 2.801, 9.822], [4.959, 3.397, 7.798], [3.756, 3.557, 11.929], [1.065, 5.874, 13.635], [3.728, 3.622, 5.422], [8.817, 10.15, 6.119], [9.662, 0.844, 5.387], [1.021, 2.878, 5.256], [1.15, 9.013, 8.417], [6.548, 2.373, 14.335], [6.451, 6.403, 9.45], [2.187, 6.271, 7.91], [1.367, 4.643, 12.551], [5.889, 0.936, 13.827], [5.723, 0.973, 8.197], [9.593, 8.27, 9.683], [2.64, 1.15, 12.13], [6.803, 7.678, 8.269], [1.872, 5.429, 5.443], [10.202, 9.527, 8.901], [5.679, 7.827, 7.1], [5.258, 1.348, 12.351], [5.149, 3.364, 6.17], [10.038, 2.383, 5.776], [9.385, 9.998, 7.62], [8.171, 4.303, 7.598], [5.798, 0.552, 6.615], [4.115, 1.937, 9.995], [9.48, 3.697, 8.346], [8.848, 3.365, 5.236], [8.371, 1.85, 11.634], [4.233, 8.568, 6.905], [8.206, 8.532, 10.505], [9.199, 3.238, 9.813], [7.244, 10.468, 6.235], [8.555, 5.945, 5.466], [9.135, 7.288, 6.185], [4.692, 0.711, 14.965], [5.304, 2.311, 8.985], [8.223, 7.359, 7.544], [0.26, 7.228, 6.363], [1.817, 6.752, 6.398], [8.934, 8.699, 5.384], [9.37, 0.516, 11.479], [0.806, 1.404, 23.328], [4.088, 4.88, 19.425], [3.4, 3.154, 22.243], [9.56, 8.349, 19.565], [8.649, 6.654, 22.219], [0.628, 3.93, 16.566], [2.284, 4.902, 21.947], [2.996, 8.488, 17.696], [7.529, 4.904, 21.935], [2.142, 5.324, 16.781], [4.771, 3.158, 23.716], [7.213, 10.148, 23.753], [6.065, 1.402, 23.339], [9.076, 4.894, 18.162], [3.401, 6.655, 22.24], [7.203, 3.578, 18.716], [8.647, 10.153, 22.218], [1.958, 3.151, 23.764], [3.549, 3.049, 20.181], [0.751, 7.1, 19.605], [8.262, 8.577, 18.005], [6.066, 4.903, 23.336], [10.016, 3.153, 23.694], [0.81, 4.901, 23.329], [6.152, 5.223, 19.143], [7.254, 0.148, 16.328], [1.066, 7.253, 12.696], [4.81, 1.41, 21.757], [4.811, 8.404, 21.756], [7.214, 6.654, 23.75], [1.956, 6.654, 23.756], [3.315, 10.199, 20.11], [7.53, 8.403, 21.932], [10.058, 1.407, 21.738], [3.481, 1.107, 17.418], [0.51, 6.592, 16.743], [10.058, 8.408, 21.74], [6.998, 3.952, 16.808], [5.357, 8.094, 15.738], [6.067, 8.401, 23.334], [9.49, 5.1, 16.132], [7.214, 3.155, 23.752], [0.81, 8.405, 23.327], [0.621, 9.47, 18.793], [3.399, 10.157, 22.239], [4.77, 10.157, 23.711], [0.823, 1.23, 15.536], [1.955, 10.154, 23.76], [4.186, 9.726, 16.506], [8.859, 6.563, 20.153], [4.528, 1.359, 19.352], [5.377, 10.078, 18.242], [10.017, 6.655, 23.694], [4.77, 6.655, 23.716], [8.962, 3.168, 20.054], [2.436, 8.442, 19.551], [1.081, 2.011, 18.801], [1.75, 2.221, 16.943], [2.364, 6.022, 14.659], [10.432, 5.233, 19.61], [8.647, 3.154, 22.22], [9.932, 1.447, 19.56], [2.282, 1.406, 21.944], [10.058, 4.902, 21.742], [5.038, 3.109, 18.266], [2.285, 8.407, 21.946], [4.808, 4.908, 21.757], [8.762, 10.22, 20.058], [10.014, 10.159, 23.693], [7.529, 1.403, 21.941], [7.85, 6.351, 15.552], [7.357, 10.439, 18.268], [3.456, 6.73, 20.119], [9.008, 1.316, 15.45], [8.91, 3.519, 15.012], [1.705, 0.122, 13.73], [6.931, 10.225, 13.785], [7.218, 4.49, 14.021], [8.917, 1.4, 17.829], [5.047, 2.864, 16.086], [1.841, 4.835, 18.785], [4.498, 6.786, 14.031], [4.014, 5.7, 17.519], [10.297, 0.48, 12.757], [2.489, 9.469, 15.418], [0.798, 8.782, 16.614], [5.367, 5.063, 15.042], [7.697, 8.765, 15.259], [6.124, 6.107, 16.995], [9.687, 9.536, 15.374], [3.026, 3.542, 16.115], [6.614, 1.606, 19.338]]}, "structure_after_r2SCAN": {"cell_angstrom": [10.5, 10.5, 29.0], "elements": "O O O O O Si Si O O O O O O O Si O O Si O O O Si Si Si Si O O Si O O O Si O Si O O O O O O O Si O O O Si O Si O O Si Si O O Si O Si O O Si Si O O O Si O Si O O Si O Si Hf Hf Hf Hf Hf O O O O Hf O O Hf O Hf Hf Hf O O O O Hf O Hf O O O O O O O O O O O O O O O Hf Hf O Hf O Hf O O O Hf O Hf O O O O Hf O Hf O Hf Hf Hf O O O O O O O O O Hf O Dy O Dy O Dy O Gd O Gd O O O Dy O Dy Dy O O O", "tags": "11101111001111100001111010001011000001101101100001000001001011000110000121212121212221212211122211122221221121121221221211112211111121221221221111111111111111111111", "positions_angstrom": [[2.894, 8.58, 12.716], [2.119, 7.63, 10.338], [2.253, 4.628, 9.949], [6.349, 4.383, 5.718], [7.05, 8.875, 9.32], [2.161, 7.433, 11.952], [2.541, 4.55, 11.569], [5.75, 6.131, 12.275], [3.03, 7.819, 6.07], [0.044, 4.913, 8.449], [10.164, 0.268, 9.99], [9.786, 5.46, 14.014], [8.266, 9.801, 11.446], [7.463, 4.521, 11.392], [3.715, 1.848, 11.472], [4.617, 9.996, 6.239], [5.6, 1.878, 5.724], [1.66, 4.864, 8.505], [2.139, 3.711, 7.473], [3.099, 6.052, 11.944], [7.923, 7.172, 11.317], [7.834, 3.065, 10.723], [2.376, 8.23, 8.97], [7.954, 4.515, 5.982], [6.77, 6.058, 11.048], [3.749, 8.804, 8.419], [10.024, 2.492, 7.404], [2.183, 3.877, 5.852], [6.512, 2.748, 9.871], [4.959, 3.397, 7.798], [3.683, 3.471, 11.886], [0.721, 5.647, 13.433], [3.728, 3.622, 5.422], [8.817, 10.15, 6.119], [9.662, 0.844, 5.387], [1.021, 2.878, 5.256], [1.15, 9.013, 8.417], [6.184, 2.015, 14.17], [6.422, 6.408, 9.394], [2.187, 6.271, 7.91], [1.171, 4.409, 12.401], [5.47, 0.62, 13.629], [5.723, 0.973, 8.197], [9.565, 8.276, 9.681], [2.353, 1.177, 11.866], [6.803, 7.678, 8.269], [1.872, 5.429, 5.443], [10.202, 9.527, 8.901], [5.679, 7.827, 7.1], [4.987, 1.096, 12.111], [5.149, 3.364, 6.17], [10.038, 2.383, 5.776], [9.385, 9.998, 7.62], [8.171, 4.303, 7.598], [5.798, 0.552, 6.615], [3.961, 1.967, 9.84], [9.48, 3.697, 8.346], [8.848, 3.365, 5.236], [8.368, 1.848, 11.626], [4.233, 8.568, 6.905], [8.171, 8.533, 10.514], [9.136, 3.254, 9.798], [7.244, 10.468, 6.235], [8.555, 5.945, 5.466], [9.135, 7.288, 6.185], [4.124, 0.471, 14.629], [5.262, 2.302, 8.982], [8.223, 7.359, 7.544], [0.26, 7.228, 6.363], [1.817, 6.752, 6.398], [8.934, 8.699, 5.384], [9.363, 0.507, 11.48], [0.276, 1.137, 23.034], [3.627, 4.62, 19.197], [2.87, 2.887, 21.949], [9.068, 8.07, 19.279], [8.119, 6.387, 21.926], [0.223, 3.71, 16.321], [1.754, 4.636, 21.653], [2.568, 8.245, 17.5], [6.999, 4.638, 21.641], [1.74, 5.111, 16.566], [4.241, 2.891, 23.422], [6.683, 9.881, 23.459], [5.535, 1.135, 23.045], [8.633, 4.63, 17.889], [2.871, 6.389, 21.946], [6.732, 3.325, 18.474], [8.117, 9.887, 21.925], [1.428, 2.884, 23.47], [3.034, 2.783, 19.902], [0.255, 6.822, 19.356], [7.735, 8.311, 17.713], [5.536, 4.637, 23.042], [9.486, 2.886, 23.401], [0.28, 4.634, 23.036], [5.718, 4.979, 18.918], [6.733, -0.052, 16.09], [0.701, 6.99, 12.437], [4.281, 1.143, 21.464], [4.281, 8.137, 21.462], [6.684, 6.387, 23.457], [1.426, 6.387, 23.463], [2.8, 9.946, 19.842], [7.0, 8.136, 21.638], [9.528, 1.14, 21.444], [3.069, 0.891, 17.195], [0.096, 6.394, 16.482], [9.528, 8.141, 21.446], [6.502, 3.705, 16.568], [4.977, 7.893, 15.698], [5.537, 8.134, 23.041], [9.136, 4.907, 15.902], [6.684, 2.888, 23.459], [0.28, 8.138, 23.033], [0.132, 9.181, 18.516], [2.869, 9.89, 21.945], [4.24, 9.89, 23.417], [0.492, 0.899, 15.528], [1.425, 9.888, 23.466], [3.751, 9.462, 16.4], [8.372, 6.295, 19.859], [4.074, 1.111, 19.175], [4.917, 9.824, 18.098], [9.487, 6.388, 23.4], [4.24, 6.388, 23.422], [8.448, 2.902, 19.78], [1.928, 8.173, 19.324], [0.59, 1.788, 18.665], [1.323, 2.042, 16.85], [1.979, 5.872, 14.487], [9.948, 4.972, 19.368], [8.117, 2.888, 21.926], [9.429, 1.183, 19.326], [1.752, 1.139, 21.651], [9.528, 4.635, 21.448], [4.596, 2.883, 18.104], [1.755, 8.141, 21.652], [4.278, 4.642, 21.463], [8.261, 9.939, 19.766], [9.484, 9.893, 23.399], [6.999, 1.136, 21.648], [7.438, 6.07, 15.328], [6.881, 10.191, 18.021], [2.943, 6.463, 19.848], [8.642, 1.087, 15.338], [8.506, 3.286, 14.863], [1.74, 0.109, 13.656], [6.337, 9.777, 13.563], [6.802, 4.22, 13.946], [8.454, 1.139, 17.583], [4.592, 2.58, 15.909], [1.399, 4.57, 18.517], [4.181, 6.686, 13.958], [3.603, 5.462, 17.296], [10.266, 0.406, 12.76], [2.149, 9.142, 15.21], [0.374, 8.612, 16.333], [4.927, 4.869, 14.839], [7.258, 8.504, 15.109], [5.725, 5.876, 16.856], [9.184, 9.354, 15.22], [2.588, 3.321, 15.914], [6.162, 1.355, 19.062]]}, "notes_on_the_results": {"known_limit": "Where our DFT code holds a lanthanide's 4f shell in the core, it uses pslibrary's PAW files with an added f projector. That projector was set by agreement with VASP, so a repeat in VASP isn't wholly independent. "}, "run_times": ["melt and quench of 2 cells with the learned potential PET-MAD, 64 runs (164 atoms): 3,601 to 6,739 s each on 4 vCPUs (AMD EPYC).", "r²SCAN relaxation in VASP, 128 runs (164 atoms): 1,107 to 6,938 s each on 16 vCPUs (AMD EPYC, Intel Xeon).", "HSE06 single point in VASP, 4 runs (164 atoms): 1,391 to 2,169 s each on 16 vCPUs (AMD EPYC, Intel Xeon)."]}